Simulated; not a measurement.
{"formula": "Al2BiSb", "space_group": "I-42d", "property": "point defect", "of": {"defect": "Bi on Al's site"}, "method": {"name": "HSE06 supercell at one k-point, with the atoms held where r²SCAN+rVV10 left them after a search in PBEsol, and corrected for its size", "program": "VASP 6.6.1, with our DFT code for the band gap and the permittivities, and pydefect 0.10.1 for the correction"}, "notes": ["Charges from +2 to −4 were calculated, in a supercell of 48 atoms whose images lie 11.7 Å apart. There, at one mean-value k-point, away from Γ, VASP relaxed 27 defect structures with PBEsol, and then, with r²SCAN+rVV10, the best at each charge that the defect held. A relaxation stops, often at its first step in the second functional, once it is predicted to gain under 4 meV more in the first or 8 meV in the second, and that gain is counted. One that runs out of steps may have up to 50 meV left. The size correction (after Kumagai and Oba) uses a static permittivity of 13.4.", "Only the nearest neighbours are listed, so longer bonds may be left out.", "The remaining notes are on the crystal's structure and ground state.", "The ground state's two gaps alone don't show whether spin–orbit coupling has inverted the bands.", "Without spin–orbit coupling, the gap in r²SCAN+rVV10 of a compound of Pb, Bi or Po can be far wider than the real one, as it is in PbTe and Bi₂Te₃.", "With spin–orbit coupling a gap in r²SCAN+rVV10 is usually too narrow, unless the bands are inverted, so it needn't be nearer the real one than the gap without."], "caution": "Some of these results are doubtful; see the notes after them.", "structure": {"cell": {"a": 6.247, "c": 12.489}, "sites": [["Al", "8d", 0.2591, 0.25, 0.125], ["Bi", "4a", 0, 0, 0], ["Sb", "4b", 0, 0, 0.5]], "relaxed_in": "r²SCAN+rVV10", "starting_structure": "a calculated one from the Alexandria database"}, "values": {"host_band_gap_eV": 1.26, "stable_charges": [2, 1, 0], "transition_levels": [{"charges": "+2/+1", "above_valence_band_eV": 0.16, "below_conduction_band_eV": 1.1}, {"charges": "+1/0", "above_valence_band_eV": 0.55, "below_conduction_band_eV": 0.72}]}, "ground_state": {"method": "r²SCAN+rVV10", "program": "our DFT code", "energy_above_hull_meV_per_atom": 14, "magnetic_order": "none"}, "notes_on_the_results": {"notes": ["VASP then ran HSE06 on five of the defect's structures and on the perfect cell, with the atoms held. Those are the states that were stable in r²SCAN or might become so, and the hybrid hasn't tested any other charge. The valence-band top is the perfect cell's highest level, moved by r²SCAN's step from its k-point to the true top, and the gap of 1.3 eV is HSE06's by our DFT code. These values leave out spin–orbit coupling, which narrows the ground state's gap by 0.39 eV.", "As the Fermi level rises through the gap, the defect's charge goes from +2 to +1, then 0. (+2/+1) lies 0.16 eV above the valence-band top and 1.10 eV below the conduction-band bottom. (+1/0) lies 0.55 eV above the valence-band top and 0.72 eV below the conduction-band bottom. No negative state was found to be stable in the gap (though the crossing (0/−1) lies only 0.30 eV inside the conduction band).", "Counting from the valence-band top, the study from r²SCAN+rVV10's energies, in the same gap, has (+2/+1) at 0.11 eV; (+1/0) at 0.51 eV. Not all of that study's levels are settled.", "At a charge of +2, it has 2 Sb at 2.92 Å and 2 Bi at 3.00 Å, where Al had 2 Sb at 2.67 Å and 2 Bi at 2.74 Å. At a charge of +1, with one unpaired electron and 77% of the atoms' spin on two Bi and two Sb, it has 2 Sb at 2.96 Å and 2 Bi at 3.02 Å, where Al had 2 Sb at 2.67 Å and 2 Bi at 2.74 Å. At a charge of 0, it has 2 Sb at 3.00 Å and 2 Bi at 3.04 Å, where Al had 2 Sb at 2.67 Å and 2 Bi at 2.74 Å.", "That near the valence-band top, and at so high a charge, (+2/+1) may not lie in the gap at all, given the error of the correction for the cell's size."], "on_the_method": {"known_error": "This sort of defect wasn't checked systematically, but donors' levels deeper than 0.1 eV were 0.3 eV from measured ones on average, and anion vacancies' 0.5 eV."}}, "run_times": {"this_property": ["Our DFT code, r²SCAN single point, 2 runs (8 atoms): 5 s (36 k-points) and 8 s (147 k-points) on 4 vCPUs (AMD EPYC).", "Our DFT code, r²SCAN single point with band energies, 2 runs (8 atoms, 36 k-points): 6 s (bands at 14 k-points) and 10 s (bands at 49 k-points) on 4 vCPUs (AMD EPYC).", "Our DFT code, HSE06 single point with band energies (8 atoms, 75 k-points, bands at 3 k-points): 60 s on 16 vCPUs (AMD EPYC).", "Our DFT code, r²SCAN single point with band energies (8 atoms, 75 k-points, bands at 4 k-points): 6 s on 4 vCPUs (AMD EPYC).", "Our DFT code, r²SCAN DFPT Γ-point phonons, permittivity and Born charges with their ground state (8 atoms, 5×5×5 k-mesh, 9×9×9 k-mesh for the density and further k-points of its own for the field's response): 75 s on 16 vCPUs (AMD EPYC).", "pydefect, finite-size charge corrections, 31 runs: 2 to 4 s each on 4 vCPUs, summing to 72 s.", "Its runs, timed or not, include those on the perfect crystal, and the semilocal search for the defect's structures."]}}